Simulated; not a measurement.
{"formula": "U2Rh2In", "space_group": "P4/mbm", "property": "orbital make-up of the electronic states", "method": {"name": "r²SCAN, with Löwdin's projections of the states", "program": "our DFT code", "known_error": "In our tests on 61 crystals, our DFT code and VASP agreed within 0.05 eV on a centre and 1 point on a share nine times in ten, but another choice of orbitals often changes a share by 10 to 60% of itself, and typically moves a centre by 0.1 eV, or by 0.3 for an early metal's d and 0.7 for a metal's p."}, "notes": ["Our DFT code projects the states on free atoms' orbitals, made orthogonal by Löwdin's method, and our own script averages over energy, so counts and shares are approximate.", "A shell's centre is the mean energy of the middle 80% of its filled states, over all its element's atoms, and its marks are the means around their 10% and 90% points. Its count includes its share of the bonds, so a formally empty shell has one too.", "Energies are from the Fermi level, and states are counted down to −12 eV, or −17 for U 6d, In 5s and In 5p. A shell may have gaps between its marks, so its centre is a mean and needn't be a level. Weight in a distant band can pull a mark far out, and the centre too.", "In reality the 5f states of U are much changed by spin–orbit coupling and by correlation, which are left out, so their figures are only a rough guide.", "Densities of states are of both spins, and are converged to about 5%, except beside narrow peaks and in dips. Those at the Fermi level are averaged over about 0.1 eV, so beside a steep edge they take in its tail.", "The rest of the states lies in shells that aren't named, such as most elements' outer s, or in no orbital, as between the atoms. Most metals' empty p shells aren't projected on, so their neighbours' counts and shares take in part of that weight.", "The d shell of U is wide enough to take in part of the neighbours' states, so its weight in the filled states and at the Fermi level can be too high.", "These states are calculated without spin–orbit coupling, which would split In 5p.", "The remaining notes are on the crystal's structure and ground state.", "A partly filled 5f shell has several states in r²SCAN, and a calculation can end in one that is up to 0.1 eV per atom above the lowest, with another gap and another ranking of the magnetic orders. In our tests, r²SCAN's volumes for metals with moments on uranium ran from 4% too small to 7% too large.", "DFT can miss strong correlation in the 5f bands of uranium, so the real states at the Fermi level may be quite different.", "r²SCAN can give a metal moments that are too large, or that the real one lacks, and can choose the wrong order."], "caution": "The crystal's structure or ground state is in some doubt; see the notes after the results.", "structure": {"cell": {"a": 7.621, "c": 3.627}, "sites": [["U", "4g", 0.1677, 0.6677, 0], ["Rh", "4h", 0.3615, 0.8615, 0.5], ["In", "2b", 0, 0, 0.5]], "relaxed_in": "r²SCAN", "starting_structure": "a calculated one from the Materials Project"}, "values": {"filled_shells": {"U 6d": {"electrons_per_atom": 2.7, "centre_eV": -2.77, "lower_mark_eV": -5.1, "upper_mark_eV": -0.5}, "U 5f": {"electrons_per_atom": 2.9, "centre_eV": -0.81, "lower_mark_eV": -2.9, "upper_mark_eV": -0.2}, "Rh 4d": {"electrons_per_atom": 8.2, "centre_eV": -3.0, "lower_mark_eV": -4.1, "upper_mark_eV": -1.7}, "In 5s": {"electrons_per_atom": 1.0, "centre_eV": -5.76, "lower_mark_eV": -7.1, "upper_mark_eV": -1.6}, "In 5p": {"electrons_per_atom": 1.9, "centre_eV": -2.39, "lower_mark_eV": -4.5, "upper_mark_eV": -0.5}}, "states_at_the_fermi_level_per_eV_per_atom": 0.92, "mean_states_per_eV_per_atom_in_ranges_from_the_fermi_level": {"−1.5 to 0 eV": 1.15, "−0.3 to 0 eV": 1.28, "0 to 0.3 eV": 1.03, "0 to 1.5 eV": 1.56}, "shares_at_the_fermi_level_percent": {"U 5f": 61, "U 6d": 18, "Rh 4d": 11, "In 5p": 5, "In 5s": 1, "the rest": 5}, "states_at_the_fermi_level_per_eV_per_atom_of_its_element": {"U 6d": 0.41, "U 5f": 1.4, "Rh 4d": 0.25, "In 5s": 0.037, "In 5p": 0.23}}, "ground_state": {"method": "r²SCAN", "program": "our DFT code", "energy_above_hull_meV_per_atom": 23, "magnetic_order": "antiferromagnetic", "kind_of_order_is_decided_in_this_method": false}, "notes_on_the_results": {"notes": ["Within 1.5 eV of the Fermi level the density of states, per eV and atom and averaged over about 0.1 eV, is highest (2.81) at the upper end of that range. Within 1.5 eV of the Fermi level it is lowest (0.66) at −1.15 eV.", "The remaining notes are on the crystal's structure and ground state.", "The ground state's moments on uranium are the spins alone, without the orbital moments that spin–orbit coupling brings. The real moments on uranium, and their order, may be quite different, and in many such metals they vanish.", "The magnetic order is undecided, since the lowest states are too close to rank with confidence."]}, "run_times": {"this_property": ["Our DFT code, r²SCAN single point with density of states (20 atoms, 6×6×6 k-mesh, 11×11×11 k-mesh for the density of states, spin-polarised): 4.2 min on 16 vCPUs (AMD EPYC)."]}}